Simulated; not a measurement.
{"formula": "InAlSb2", "space_group": "P-4m2", "property": "point defect", "of": {"defect": "O on Sb's site"}, "method": {"name": "r²SCAN+rVV10 supercell at one k-point, searched from several starting structures in PBEsol, corrected for its size, and set against HSE06's band edges", "program": "VASP 6.6.1, with our DFT code for the band edges and the permittivity, and pydefect 0.10.1 for the correction", "known_error": "Twenty donors' levels were 0.15 eV from measured ones on average, but the seven deeper than 0.1 eV were 0.4 off and the worst 1.4; formation energies were 0.5 eV off for Schottky and Frenkel pairs, nearly all in halides, and a like calculation of neutral oxygen vacancies was 0.8 eV off."}, "notes": ["Charges from +1 to −3 were calculated, in a supercell of 48 atoms whose images lie 11.8 Å apart. There, at one mean-value k-point, away from Γ, VASP relaxed 19 defect structures with PBEsol, and then, with r²SCAN+rVV10, the best at each charge that the defect held. A relaxation stops, often at its first step in the second functional, once it is predicted to gain under 4 meV more in the first or 8 meV in the second, and that gain is counted. One that runs out of steps may have up to 50 meV left. The size correction (after Kumagai and Oba) uses a static permittivity of 13.5 to 13.8 by axis.", "O₂ is taken as no richer than at 1000 K and 1 bar, and all else is at 0 K.", "The remaining notes are on the crystal's structure and ground state.", "Without spin–orbit coupling, a narrow gap in r²SCAN+rVV10 of a compound of Sb, Te, Hg or Tl can be too wide as well as too narrow.", "With spin–orbit coupling a gap in r²SCAN+rVV10 is usually too narrow, so it needn't be nearer the real one than the gap without."], "caution": "Some of these results are doubtful; see the notes after them.", "structure": {"cell": {"a": 4.476, "c": 6.34}, "sites": [["In", "1a", 0, 0, 0], ["Al", "1c", 0.5, 0.5, 0.5], ["Sb", "2g", 0, 0.5, 0.2669]], "relaxed_in": "r²SCAN+rVV10", "starting_structure": "a calculated one from the Materials Project"}, "values": {"host_band_gap_eV": 1.26, "stable_charges": [1, -1], "transition_levels": [{"charges": "+1/-1", "above_valence_band_eV": 0.26, "below_conduction_band_eV": 1.0}], "formation_energy_with_fermi_level_at_valence_band_top_eV": {"+1": 2.82, "-1": 3.35, "-2": 4.81, "-3": 6.22}, "formation_energy_with_fermi_level_in_mid_gap_eV": 2.72, "growth_for_these_energies": {"favours_the_defect": "most", "chemical_potentials_from_elements_at_0_K_eV": {"O": -5.57, "Sb": -0.4}, "in_equilibrium_with": ["the phases into which the crystal would decompose, in its place", "elemental In", "solid AlSb from the Materials Project", "solid InSb from the Materials Project", "solid Al₂O₃ from the Materials Project"]}}, "ground_state": {"method": "r²SCAN+rVV10", "program": "our DFT code", "energy_above_hull_meV_per_atom": 8, "magnetic_order": "none"}, "notes_on_the_results": {"notes": ["Aligned by the mean electrostatic potential, HSE06's valence-band top lies 0.16 eV below r²SCAN+rVV10's, and its conduction-band bottom 0.10 eV above r²SCAN+rVV10's, whose gap is 0.99 eV with the supercell's settings. These values leave out spin–orbit coupling, which narrows the ground state's gap by 0.22 eV. Unless it is said below, a deep level stays put while those edges move, so its depth changes by that edge's shift.", "The level (+1/−1) takes more than one electron at once (negative U), and there the charge 0 lies 0.24 eV higher by a hydrogen-like estimate.", "At a charge of +1, it has 2 Al at 1.75 Å, where Sb had 2 Al at 2.68 Å and 2 In at 2.81 Å (of which 2 In are now 3.93 to 3.95 Å away), and lies 0.9 Å off the site. At a charge of −1, it has 2 Al at 1.75 Å, where Sb had 2 Al at 2.68 Å and 2 In at 2.81 Å (of which 2 In are now 3.25 Å away), and lies 1.2 Å off the site, and 2 In atoms have moved 0.7 Å towards the defect's site.", "At a charge of −3 it or the atoms near it can rearrange, but the best such structure that was found misses being stable by 0.36 eV where it comes nearest: it has 2 Al at 1.74 Å, where Sb had 2 Al at 2.68 Å and 2 In at 2.81 Å (of which 2 In are now 3.01 to 3.41 Å away), and lies 1.4 Å off the site, and one In atom has moved 1.2 Å towards the defect's site.", "These energies put the crystal 6 meV per atom above its competing phases of other formulas, which is within the functional's error, so it is taken as level with them, which narrows the chemical potentials' range or fixes them.", "The size correction reaches 1.5 eV, so the energy at a charge of −3 is less sure. Only the nearest neighbours are listed, so longer bonds may be left out.", "The remaining notes are on the crystal's structure and ground state.", "The crystal lies 8 meV per atom above another structure of this formula, one from Alexandria in space group I-42d."]}, "run_times": {"this_property": ["Our DFT code, r²SCAN single point, 2 runs (4 atoms): 3 s (294 k-points) and 6 s (72 k-points) on 4 vCPUs.", "Our DFT code, r²SCAN single point with band energies, 3 runs (4 atoms): from 4 s (245 k-points, bands at 4 k-points) to 13 s (72 k-points, bands at 66 k-points) on 4 vCPUs (Intel Xeon), summing to 27 s.", "Our DFT code, HSE06 single point with band energies (4 atoms, 108 k-points, bands at 2 k-points): 17 s on 16 vCPUs (AMD EPYC).", "Our DFT code, r²SCAN DFPT Γ-point phonons, permittivity and Born charges with their ground state (4 atoms, 245 k-points, further k-points of its own for the field's response): 78 s on 4 vCPUs (Intel Xeon Platinum 8488C).", "pydefect, finite-size charge corrections, 20 runs: 2 to 4 s each on 4 vCPUs (AMD EPYC), summing to 48 s.", "Its runs, timed or not, include those on the perfect crystal, and any on an element, but not those behind its hull of competing phases."]}}